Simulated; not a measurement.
{"reaction": "[TiOCl₃(H₂O)₂]⁻ + e⁻ ⇌ [TiCl₃(OH)₂(H₂O)]²⁻", "what": "Reduction of Ti(IV) with 3 × chloride, at a net charge of −1, to Ti(III), with no proton", "ligand": {"name": "chloride", "as_a_neutral_molecule": "HCl", "SMILES_without_its_movable_protons,_and_with_its_donors_numbered": "[Cl-:1]"}, "about": "An equilibrium in water at 25 °C and infinite dilution, of the sort that decides what wet etches, cleans and polishes dissolve and keep in solution. A complex here has one central atom, and is given in its lowest form found, with whatever number of bound waters that has. Ions and ligands are crossed to fill series, so many of these species would really precipitate, polymerise or react further, or form too slowly to be seen, and none of that is considered.", "series": ["Reduction of M(IV) with 3 × chloride, at a net charge of −1, to M(III), with no proton", "Reduction of Ti(IV) with 3 × L, at a net charge of −1, to Ti(III), with no proton", "Reduction of Ti(IV) with n × chloride, at a net charge of −1, to Ti(III), with no proton", "Reduction of Ti(IV) with 3 × chloride, at a net charge of q, to Ti(III), with no proton"], "method": {"solvent": "There are two models of the water, both inside a continuum. The fuller one gives each solute 12 explicit outer waters, beyond any that are bound to its centre. The other has no outer waters. The continuum has no hydrogen bonds, and hydrates small or highly charged ions too weakly, so without outer waters a reaction that neutralises charge is often too favourable by many powers of ten.", "structures": "The learned potential OrbMol-v2, with a cheap continuum and corrections from DFT, searched the number of bound waters, the donors, the protons' places, the shape and the conformation. The lowest forms were then relaxed in B3LYP-D4 by PySCF, in C-PCM water with SMD's radii, with def2-SVP on H to F, def2-TZVP on heavier atoms (less the main groups' f functions), and diffuse functions on N, chalcogens and halogens. They were ranked by their free energy in ωB97M-V, the main method, less 8 kJ/mol for each bound water, which is our estimate of its gain from outer waters. The lowest was given outer waters, as were any close second and any likely form with one or two more bound waters, which may last only among outer ones. The lowest of those was then taken, by that method and the potential's vibrations, or by DFT's own where those were in doubt. It's used in every method. The model with no outer waters uses the form from which that cluster was begun, which needn't be its own lowest. Except under its clusters, a species is described below as it is with no outer waters.", "outer_waters": "The learned potential searched about 250 arrangements of the outer waters on that form, and B3LYP-D4 relaxed the whole of the likeliest cluster in which the solute keeps its protons and ligands. Its vibrations are from one-sided differences of DFT's forces, less the potential's estimate of their anharmonic error. A solute X has the chemical potential of X(H₂O)₁₂, less that of (H₂O)₁₂ at a twelfth of the liquid's concentration. One minimum so stands for the liquid's many arrangements. Bound waters may come off as it relaxes, which leaves more than 12 outer ones, and those further ones are subtracted at water's own chemical potential. The solute's conformation isn't searched again among the waters, so it may keep an inner hydrogen bond that they would really open. A free ligand, or an ion with only water's ligands, usually has the mean of two or three independent searches. Any CCSD(T) value with outer waters is ωB97M-V's, plus what CCSD(T) changes in the reaction without them, in which each proton is for this counted as H₃O⁺ less H₂O. There is none if a species has another form among the waters.", "free_energies": "All methods share the terms for nuclear motion: a rigid rotor with B3LYP-D4's unscaled harmonic vibrations, from differences of its forces, with Grimme's free-rotor entropy for modes under about 100 cm⁻¹. Small imaginary wavenumbers, which waters' nearly free turns often give, count as real. The terms include the spin's multiplicity and the symmetry number, which for a complex and its clusters is that of its donors on the nearest ideal polyhedron, halved if it's chiral and its ligand isn't. A linear complex has the whole molecule's, if that is larger. Other forms, conformers and orbital degeneracy aren't counted. Solutes are at 1 mol/L, and water is the pure liquid.", "stand_ins": "So it searched again, with a closed-shell element standing in for the centre, for the forms and outer waters of [TiOCl₃(H₂O)₂]⁻, and for the forms and outer waters of [TiCl₃(OH)₂(H₂O)]²⁻. DFT relaxed both results with the real element, and the second was taken if it was clearly lower or a new form.", "energies": "Final energies are single points by PySCF, in the def2-TZVPD basis with density fitting, in SMD's continuum of water at 25 °C, with SMD18's radii for Br and I and at least 2 Å for each metal. Elements past Kr have def2's scalar-relativistic core potentials, and there is no other relativity, no spin–orbit coupling and no counterpoise correction. The second continuum is C-PCM, with 1.2 times the van der Waals radii (1.32 Å for H, and at least 2.4 Å for metals) and no surface tensions. The values in a vacuum are on the same structures. There most ions with two or more negative charges don't bind their last electrons, which only the basis holds in. Open shells are unrestricted. Several fillings of the centre's open shell were tried where its levels lie close.", "water": "With outer waters, a water molecule's chemical potential is the step from (H₂O)₁₂ to (H₂O)₁₃, by the means of about 16 searches of each. Without them, it's that of one molecule in the continuum, at 55.34 mol/L.", "protons": "With outer waters, the proton's chemical potential is calculated, as the step from (H₂O)₁₂ to H⁺(H₂O)₁₂. Without them it isn't calculated: its hydration free energy is −1112.5 kJ/mol, which Tissandier and colleagues derived from measurements (as given by Kelly, Cramer and Truhlar, J. Phys. Chem. B 111, 408).", "electrons": "The electron is at the standard hydrogen electrode, with H₂ gas at 1 bar calculated in the same method.", "properties": "Charges, spins and Wiberg's bond orders are of ωB97M-V's orbitals in SMD, in intrinsic atomic orbitals that are built on the free atoms' Hartree–Fock orbitals. The frontier levels are that calculation's too, where the lowest empty one is often a diffuse state, and the dipole is about the centre of mass.", "tests": "Of 464 species that were searched again with twice the starts, 13 came out over 14 kJ/mol lower with outer waters, which is 2.5 powers of ten in a constant, and 13 as much higher. The largest fall was 25 kJ/mol. Of 925 searches of outer waters on ions that had several, 1 ended over 25 kJ/mol above their middle one, or the lower of two. Such a stray is left out, but wouldn't be noticed in a complex with a ligand, which nearly always has only one. In 189 reactions with no outer waters, ωB97M-V/def2-QZVPPD was 2.9 kJ/mol from the main method on average (4.2% of their free energies' mean size). In 189 reactions with no outer waters, ωB97M-V by Psi4 was 0.9 kJ/mol from the main method on average (1.3% of their free energies' mean size).", "runs": "The runs below include those on rival forms, whose warnings needn't apply to the forms that are used."}, "results": [{"model": "with 12 outer waters", "equation": "[TiOCl₃(H₂O)₂]⁻ + e⁻ ⇌ [TiCl₃(OH)₂(H₂O)]²⁻", "known_error": "Against 76 potentials that were measured, or follow from measured constants, ωB97M-V's values with 12 outer waters were 0.20 V off on average (34% of their mean size), with a mean error of +0.12. The other methods' average misses were: PBE0-D3(BJ) 0.19, r²SCAN-D4 0.31, CCSD(T) 0.08 (on 12). Between like-charged cases that differ only in the ion or the ligand, the 104 changes were off by 35% of their measured mean size, and 96% of the 83 of 0.2 V or more had the right sign. Within one oxidation state, the 46 changes were off by 14% of their measured mean size, and 100% of the 35 of 0.2 V or more had the right sign. The check of ωB97M-V, whose marks were 0.3 V, 50% and 85%, was passed. For the 4 with this case's charges, the mean error was +0.44. For the 6 with this ligand, the mean error was +0.02, with a standard deviation of 0.19. Too few have this ion to give an error for those.", "scatter": "Independent searches of one solute's outer waters scatter by about 6 kJ/mol, which here is a standard deviation of about 0.08 in the value.", "standard potential against the hydrogen electrode, in V": {"ωB97M-V": -0.13, "PBE0-D3(BJ)": -0.27, "r²SCAN-D4": -0.73}, "agreement": "The 3 methods agree in sign, and span 0.60, or 462% of ωB97M-V's value. They share the structures and the model of the water, whose errors aren't in that spread."}, {"model": "with no outer waters", "equation": "[TiOCl₃(H₂O)₂]⁻ + e⁻ ⇌ [TiCl₃(OH)₂(H₂O)]²⁻", "known_error": "Against 76 potentials that were measured, or follow from measured constants, ωB97M-V's values with no outer waters were 0.47 V off on average (83% of their mean size), with a mean error of +0.43. The other methods' average misses were: PBE0-D3(BJ) 0.36, r²SCAN-D4 0.27, LC-ωPBE-D3(BJ) 0.44, CCSD(T) 0.29 (on 12). Between like-charged cases that differ only in the ion or the ligand, the 104 changes were off by 29% of their measured mean size, and 99% of the 83 of 0.2 V or more had the right sign. Within one oxidation state, the 46 changes were off by 18% of their measured mean size, and 100% of the 35 of 0.2 V or more had the right sign. The check of ωB97M-V, whose marks were 0.3 V, 50% and 85%, was missed. For the 4 with this case's charges, the mean error was +0.18. For the 6 with this ligand, the mean error was +0.51, with a standard deviation of 0.38. Too few have this ion to give an error for those.", "standard potential against the hydrogen electrode, in V": {"ωB97M-V": -0.49, "PBE0-D3(BJ)": -0.82, "r²SCAN-D4": -1.18, "LC-ωPBE-D3(BJ)": -0.65}, "agreement": "The 4 methods agree in sign, and span 0.69, or 141% of ωB97M-V's value. They share the structures and the model of the water, whose errors aren't in that spread.", "in_another_continuum": {"ωB97M-V in C-PCM": -0.4}}], "free_energy's_parts_kJ_per_mol, with H₂ as the reductant": {"ωB97M-V energy in a vacuum": 1692.3, "ωB97M-V SMD solvation": -505.3, "the protons' cited hydration": -1112.5, "B3LYP-D4 nuclear motion, with spin and symmetry": -26.8, "total with no outer waters": 47.6, "ωB97M-V change to the model with outer waters": -34.7, "total with 12 outer waters": 12.9}, "species": [{"species": "[TiOCl₃(H₂O)₂]⁻", "spin": "singlet", "coordination_number": 6, "shape": "distorted octahedral", "opposite_each_other": ["Cl and Cl", "Cl and H₂O", "H₂O and O"], "bonds_to_the_centre": [{"donor": "Cl", "B3LYP-D4_lengths_Å": [2.355, 2.401, 2.405], "ωB97M-V_bond_orders": [0.7, 0.61, 0.6]}, {"donor": "O", "B3LYP-D4_lengths_Å": [1.637], "ωB97M-V_bond_orders": [1.97]}, {"donor": "H₂O", "B3LYP-D4_lengths_Å": [2.228, 2.569], "ωB97M-V_bond_orders": [0.26, 0.12]}], "ωB97M-V_charges_e": {"Ti": 1.14, "Cl, on average": -0.57, "O": -0.63, "H₂O, on average": 0.1}, "most_positive_proton": {"on": "O", "ωB97M-V_charge_e": 0.43, "B3LYP-D4_bond_length_Å": 0.972}, "ωB97M-V_levels_eV": {"highest filled": -9.823, "lowest empty": 0.226}, "ωB97M-V_dipole_D": 10.29, "ωB97M-V_SMD_solvation_energy_kJ_per_mol": -269.1, "B3LYP-D4_zero_point_energy_kJ_per_mol": 144.8, "symmetry_number": 1, "searched": {"relaxations by the learned potential": 704, "constitutions ranked by DFT": 29, "forms that DFT began to relax": 16}, "other_forms": [{"form": "[TiOCl₃(H₂O)]⁻", "spin": "singlet", "shape": "square pyramidal", "donors": {"Cl": 3, "O": 1, "H₂O": 1}, "free_energy_above_it_with_no_outer_waters_kJ_per_mol": {"ωB97M-V": -2.1, "PBE0-D3(BJ)": -7.6, "r²SCAN-D4": -3.4, "LC-ωPBE-D3(BJ)": -5.7}}, {"form": "[TiOCl₃]⁻", "spin": "singlet", "shape": "tetrahedral", "donors": {"Cl": 3, "O": 1}, "free_energy_above_it_with_no_outer_waters_kJ_per_mol": {"ωB97M-V": 6.7, "PBE0-D3(BJ)": -5.2, "r²SCAN-D4": 2.1, "LC-ωPBE-D3(BJ)": 0.0}}], "B3LYP-D4_harmonic_wavenumbers_cm⁻¹": "83 98 105 116 120 142 156 169 172 192 224 241 242 309 316 344 423 437 479 592 964 1558 1574 3734 3761 3811 3840", "B3LYP-D4_atoms_Å": "Ti 0.000 0.000 0.000; Cl 0.934 -0.116 2.209; Cl 1.577 -1.446 -0.984; Cl -1.712 -0.379 -1.646; O 0.552 1.465 -0.480; O -1.076 -2.165 0.868; O -1.752 0.753 1.152; H -1.361 -2.695 0.107; H -0.412 -2.712 1.316; H -1.729 0.533 2.098; H -2.612 0.441 0.823", "forms_compared_with_outer_waters": {"about": "Each is from its own search, and as DFT left it. Their free energies are by ωB97M-V and the learned potential's vibrations, and are unsure by about 10 kJ/mol. ", "forms": [{"form": "[TiOCl₃(H₂O)₂]⁻", "spin": "singlet", "shape": "octahedral", "donors": {"Cl": 3, "O": 1, "H₂O": 2}, "free_energy_kJ_per_mol": 0}, {"form": "[TiOCl₃(H₂O)]⁻", "spin": "singlet", "shape": "square pyramidal", "donors": {"Cl": 3, "O": 1, "H₂O": 1}, "free_energy_kJ_per_mol": 13}]}, "its_clusters_with_outer_waters": [{"hydrogen_bonds_given_to_the_outer_waters": 4, "hydrogen_bonds_taken_from_them": 9, "ωB97M-V_charge_on_them_e": -0.06, "B3LYP-D4_bonds_to_the_centre_Å": {"Cl": [2.389, 2.413, 2.447], "O": [1.647], "H₂O": [2.099, 2.611]}, "ωB97M-V_chemical_potential_less_that_with_no_outer_waters_kJ_per_mol": 0.7}], "the_first_cluster's_B3LYP-D4_atoms_Å": "Ti 0.000 0.000 0.000; Cl 1.509 -0.931 1.686; Cl 1.252 -1.094 -1.716; Cl -1.906 0.283 -1.452; O 0.646 1.514 -0.057; O -1.080 -2.353 0.334; O -1.329 0.439 1.564; H -1.604 -2.707 -0.426; H -0.360 -3.010 0.470; H -0.925 0.879 2.380; H -1.880 -0.318 1.919; O 0.261 5.051 2.111; H -0.069 4.806 1.212; H 0.573 5.965 2.044; O -0.695 3.911 -0.182; H -0.174 3.074 -0.240; H -0.711 4.281 -1.077; O -4.748 2.055 -0.731; H -4.190 1.403 -1.185; H -4.150 2.395 -0.025; O 1.120 -3.994 0.856; H 1.568 -3.164 1.112; H 1.567 -4.272 0.041; O -1.212 -1.906 -3.715; H -1.608 -1.108 -3.313; H -0.311 -1.891 -3.343; O -2.482 -3.440 -1.773; H -2.282 -4.385 -1.852; H -2.042 -3.017 -2.547; O 1.771 2.695 2.299; H 1.379 3.595 2.264; H 1.489 2.281 1.457; O -1.858 3.888 3.563; H -2.341 3.556 2.772; H -1.138 4.430 3.172; O -0.328 1.597 3.702; H 0.513 1.949 3.314; H -0.905 2.396 3.789; O -2.859 2.817 1.162; H -2.454 1.931 1.275; H -2.192 3.291 0.613; O -0.354 -1.159 4.382; H -0.427 -0.182 4.348; H 0.302 -1.339 3.682; O -2.478 -1.730 2.592; H -2.020 -2.177 1.841; H -1.808 -1.690 3.312"}, {"species": "[TiCl₃(OH)₂(H₂O)]²⁻", "spin": "doublet", "spins_tried": ["doublet"], "ωB97M-V_⟨S²⟩": 0.752, "coordination_number": 6, "shape": "distorted octahedral", "opposite_each_other": ["Cl and Cl", "Cl and H₂O", "OH and OH"], "bonds_to_the_centre": [{"donor": "Cl", "B3LYP-D4_lengths_Å": [2.456, 2.471, 2.757], "ωB97M-V_bond_orders": [0.54, 0.53, 0.28]}, {"donor": "OH", "B3LYP-D4_lengths_Å": [1.924, 1.927], "ωB97M-V_bond_orders": [0.75, 0.74]}, {"donor": "H₂O", "B3LYP-D4_lengths_Å": [2.479], "ωB97M-V_bond_orders": [0.16]}], "ωB97M-V_charges_e": {"Ti": 1.17, "Cl, on average": -0.7, "H₂O": 0.05, "OH, on average": -0.55}, "ωB97M-V_spin_on_the_centre": 0.98, "most_positive_proton": {"on": "O", "ωB97M-V_charge_e": 0.415, "B3LYP-D4_bond_length_Å": 0.97}, "ωB97M-V_levels_eV": {"highest filled": -7.461, "lowest empty": 0.678}, "ωB97M-V_dipole_D": 7.4, "ωB97M-V_SMD_solvation_energy_kJ_per_mol": -774.4, "B3LYP-D4_zero_point_energy_kJ_per_mol": 135.4, "symmetry_number": 2, "searched": {"relaxations by the learned potential": 352, "constitutions ranked by DFT": 15, "forms that DFT began to relax": 19}, "other_forms": [{"form": "[TiCl₃(OH)₂]²⁻", "spin": "doublet", "shape": "trigonal bipyramidal", "donors": {"Cl": 3, "OH": 2}, "free_energy_above_it_with_no_outer_waters_kJ_per_mol": {"ωB97M-V": -9.8, "PBE0-D3(BJ)": -14.4, "r²SCAN-D4": -8.8, "LC-ωPBE-D3(BJ)": -14.7}}], "B3LYP-D4_harmonic_wavenumbers_cm⁻¹": "39 83 98 102 116 148 178 180 186 195 231 237 253 257 261 302 451 475 487 547 562 614 1582 3630 3804 3809 3811", "B3LYP-D4_atoms_Å": "Ti 0.000 0.000 0.000; Cl 1.710 0.837 -1.575; Cl -1.068 -1.538 -1.590; Cl 0.714 1.473 2.218; O -1.584 -0.660 1.788; O -1.258 1.442 -0.228; O 1.090 -1.328 0.867; H -1.316 2.101 0.479; H -2.449 -0.264 1.592; H 1.428 -1.125 1.752; H -1.166 -0.035 2.414", "forms_compared_with_outer_waters": {"about": "Each is from its own search, and as DFT left it. Their free energies are by ωB97M-V and the learned potential's vibrations, and are unsure by about 10 kJ/mol. ", "forms": [{"form": "[TiCl₃(OH)₂(H₂O)]²⁻", "spin": "doublet", "shape": "octahedral", "donors": {"Cl": 3, "H₂O": 1, "OH": 2}, "free_energy_kJ_per_mol": 0}, {"form": "[TiCl₃(OH)₂]²⁻", "spin": "doublet", "shape": "trigonal bipyramidal", "donors": {"Cl": 3, "OH": 2}, "free_energy_kJ_per_mol": 11}]}, "its_clusters_with_outer_waters": [{"hydrogen_bonds_given_to_the_outer_waters": 2, "hydrogen_bonds_taken_from_them": 10, "ωB97M-V_charge_on_them_e": -0.51, "B3LYP-D4_bonds_to_the_centre_Å": {"Cl": [2.513, 2.526, 2.557], "OH": [1.961, 1.975], "H₂O": [2.174]}, "ωB97M-V_chemical_potential_less_that_with_no_outer_waters_kJ_per_mol": -41.1}], "the_first_cluster's_B3LYP-D4_atoms_Å": "Ti 0.000 0.000 0.000; Cl 1.778 0.994 -1.471; Cl -0.386 -1.958 -1.599; Cl 0.035 2.021 1.516; O -1.378 -1.032 1.327; O -1.515 0.897 -0.896; O 1.374 -0.958 1.019; H -1.675 1.785 -0.539; H -2.293 -1.026 0.959; H 2.291 -0.837 0.731; H -1.426 -0.669 2.248; O -0.016 3.533 -2.503; H -0.717 3.015 -2.939; H 0.554 2.843 -2.109; O -1.791 1.310 -3.534; H -1.669 1.141 -2.559; H -0.935 1.033 -3.938; O 0.589 -2.202 -4.697; H -0.283 -2.353 -5.136; H 0.387 -2.269 -3.743; O -2.911 -1.243 -3.520; H -2.643 -0.298 -3.628; H -2.268 -1.567 -2.857; O 0.726 0.566 -4.483; H 1.130 0.656 -3.595; H 0.708 -0.408 -4.640; O -1.946 -2.421 -5.790; H -2.374 -2.023 -4.989; H -2.294 -3.324 -5.840; O -1.137 0.129 3.783; H -0.884 0.939 3.292; H -0.265 -0.313 3.927; O 1.087 -3.625 1.629; H 0.230 -3.912 1.246; H 1.168 -2.671 1.377; O -3.652 -0.569 -0.165; H -3.817 -1.241 -0.844; H -2.949 0.017 -0.556; O 3.106 -4.976 0.370; H 2.372 -4.499 0.835; H 3.353 -5.691 0.975; O 1.387 -0.968 3.735; H 1.436 -1.908 3.968; H 1.407 -0.956 2.740; O -1.352 -4.261 0.360; H -1.164 -3.577 -0.319; H -1.308 -5.102 -0.120"}], "run_times": ["a search by a learned potential (OrbMol-v2, with a cheap continuum), with single points by B3LYP-D4 in C-PCM water in PySCF, 2 runs (3 to 17 atoms): 18 to 229 s each on 8 vCPUs (AMD EPYC).", "relaxation of the likeliest forms by B3LYP-D4 in C-PCM water, in PySCF, 5 runs (8 to 14 atoms): 44 to 708 s each on 8 vCPUs (AMD EPYC, Intel Xeon).", "a search by a learned potential (OrbMol-v2, with a cheap continuum), with single points and forces by B3LYP-D4 in C-PCM water in PySCF, 2 runs (14 atoms): 211 to 294 s each on 8 vCPUs (AMD EPYC).", "a search by a learned potential (OrbMol-v2, with a cheap continuum and a closed-shell stand-in for the centre), with single points by B3LYP-D4 in C-PCM water in PySCF (8 atoms): 95 s on 8 vCPUs (Intel Xeon).", "a search by a learned potential (OrbMol-v2, with a cheap continuum and a closed-shell stand-in for the centre), with single points and forces by B3LYP-D4 in C-PCM water in PySCF, 2 runs (11 to 14 atoms): 171 to 207 s each on 8 vCPUs (AMD EPYC).", "relaxation of the likeliest forms by B3LYP-D4 in C-PCM water, in PySCF (3 atoms): 17 s on 4 vCPUs (AMD EPYC).", "vibrations by B3LYP-D4 in C-PCM water, in PySCF, 4 runs (2 to 8 atoms): 5 to 210 s each on 4 vCPUs (AMD EPYC).", "def2-TZVPD single points in PySCF, in four functionals in SMD water, and in ωB97M-V also in C-PCM and a vacuum, 12 runs (2 to 11 atoms): 5 to 499 s each on 4 vCPUs (AMD EPYC, Intel Xeon).", "vibrations by B3LYP-D4 in C-PCM water, in PySCF, 3 runs (8 to 11 atoms): 100 to 249 s each on 16 vCPUs (AMD EPYC, Intel Xeon).", "a search for forms with more bound waters by a learned potential (OrbMol-v2, with a cheap continuum), with single points by B3LYP-D4 in C-PCM water in PySCF (14 atoms): 38 s on 8 vCPUs (AMD EPYC).", "a search of outer waters by a learned potential (OrbMol-v2, with a cheap continuum), 4 runs (44 to 47 atoms): 479 to 966 s each on 32 vCPUs (AMD EPYC, Intel Xeon).", "relaxation with outer waters by B3LYP-D4 in C-PCM water, in PySCF, 8 runs (44 to 47 atoms): 519 to 2,665 s each on 16 vCPUs (AMD EPYC, Intel Xeon).", "a search of outer waters by a learned potential (OrbMol-v2, with a cheap continuum), with a closed-shell stand-in for the centre, 4 runs (44 to 47 atoms): 792 to 1,318 s each on 32 vCPUs (AMD EPYC, Intel Xeon).", "def2-TZVPD single points in PySCF, in three functionals in SMD water, 4 runs (44 to 47 atoms): 1,141 to 1,571 s each on 16 vCPUs (AMD EPYC, Intel Xeon).", "vibrations with outer waters by B3LYP-D4 in C-PCM water, in PySCF, 5 runs (47 atoms): 1,465 to 1,729 s each on 32 vCPUs (AMD EPYC, Intel Xeon).", "relaxation by B3LYP-D4 in C-PCM water, in PySCF (2 atoms): 17 s on 4 vCPUs (AMD EPYC)."]}